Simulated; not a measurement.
{"formula": "RbSrInCl6", "space_group": "P-31c", "property": "electric field gradients and quadrupole couplings", "method": {"name": "r²SCAN+rVV10", "program": "dft", "known_error": "In our tests on 74 crystals, 83 quadrupole couplings of various elements lay typically 10% from the measured ones, and within 25% four times in five, though small ones can be far off."}, "notes": ["The gradients are for atoms at rest. Vzz is the tensor's principal value of largest size. A coupling is the size of eQVzz/h, for the isotope's tabulated quadrupole moment Q (Stone, IAEA, INDC(NDS)-0833, 2021).", "Spin–orbit coupling is left out, which can move the gradients at and beside In. In our tests it moved some heavy elements' by next to nothing, and Bi's in Bi₂Se₃ by over half.", "The remaining notes are on the crystal's structure and ground state.", "The gap of a halide in r²SCAN+rVV10 is typically 25 to 35% too narrow, by our tests."], "structure": {"cell": {"a": 7.173, "c": 13.161}, "sites": [["Rb", "2b", 0, 0, 0], ["Sr", "2c", "1/3", "2/3", 0.25], ["In", "2d", "2/3", "1/3", 0.25], ["Cl", "12i", 0.0374, 0.3901, 0.6375]], "relaxed_in": "r²SCAN+rVV10", "starting_structure": "a calculated one from the Alexandria database"}, "values": {"sites": {"Rb": {"Vzz_1e21_V_per_m2": -0.012, "asymmetry": 0.0, "isotope": "87Rb", "quadrupole_coupling_size_MHz": 0.038, "highest_NQR_line_MHz": 0.019}, "Sr": {"Vzz_1e21_V_per_m2": 3.2, "asymmetry": 0.0, "isotope": "87Sr", "quadrupole_coupling_size_MHz": 23.6, "highest_NQR_line_MHz": 3.93}, "In": {"Vzz_1e21_V_per_m2": -0.35, "asymmetry": 0.0, "isotope": "115In", "quadrupole_coupling_size_MHz": 6.5, "highest_NQR_line_MHz": 1.08}, "Cl": {"Vzz_1e21_V_per_m2": 10.7, "asymmetry": 0.31, "Vzz_axis": "towards a neighbouring In", "isotope": "35Cl", "quadrupole_coupling_size_MHz": 21.1, "highest_NQR_line_MHz": 10.7}}}, "ground_state": {"method": "r²SCAN+rVV10", "program": "dft", "energy_above_hull_meV_per_atom": 52, "magnetic_order": "none"}, "notes_on_the_results": {"notes": ["By Löwdin's projections, Cl's p orbital along the axis of Vzz holds 1.71 electrons, and the two across it 1.90 each on average. These counts move charge from anions to cations, so they compare only between sites with like neighbours, and to about 0.03 electron. In our tests an imbalance of under 0.2 electron followed the gradient poorly."]}, "run_times": {"this_property": ["r²SCAN+rVV10 single point with electric field gradients (18 atoms, 75 k-points): 8 s on 16 vCPUs (Intel Xeon).", "r²SCAN+rVV10 single point (18 atoms, 75 k-points): 6 s on 16 vCPUs (AMD EPYC).", "Together these used 3.7 vCPU-minutes."]}}